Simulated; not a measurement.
{"formula": "K2LiRhH6", "space_group": "P-3m1", "property": "spin–orbit splittings at the band edges", "method": {"name": "r²SCAN with spin–orbit coupling", "program": "dft", "known_error": "In our tests on 11 semiconductors with no atom heavier than tellurium, r²SCAN's split-off energies were typically 5% under the measured ones (in Carrier and Wei, arXiv:cond-mat/0403409), while its gaps are usually too narrow, and its spin splittings have had only one test against measurement (Sakano et al., arXiv:1205.3005)."}, "notes": ["The bands, and so the gap, were made self-consistent with spin–orbit coupling, with no atom moved.", "The crystal has an inversion, which with time reversal keeps every level twofold, so no band's spins are split.", "The remaining notes are on the crystal's structure and ground state.", "The gap in r²SCAN is typically 20 to 30% too narrow, by our tests."], "structure": {"cell": {"a": 5.719, "c": 4.891}, "sites": [["K", "2d", "1/3", "2/3", 0.2824], ["Li", "1a", 0, 0, 0], ["Rh", "1b", 0, 0, 0.5], ["H", "6i", 0.1368, 0.8632, 0.6995]], "relaxed_in": "r²SCAN", "starting_structure": "a calculated one, made by putting other elements into a structure from the Materials Project or the Crystallography Open Database and relaxing it with the learned potential PET-OMat"}, "values": {"r²SCAN_gap_without_the_coupling_eV": 3.49, "r²SCAN_gap_with_the_coupling_eV": 3.4, "valence_top_at": "Γ", "conduction_bottom_at": "L", "valence_spin_splitting_meV": 0, "valence_spin_splitting_coefficient_α_eV_Å": 0, "conduction_spin_splitting_meV": 0, "conduction_spin_splitting_coefficient_α_eV_Å": 0}, "ground_state": {"method": "r²SCAN", "program": "dft", "energy_above_hull_meV_per_atom": 0, "magnetic_order": "none"}, "notes_on_the_results": {"notes": ["Without the coupling, the valence edge at M has three levels within 283 meV. With it, the second pair of levels there lies 192 meV lower than the first, and the third 383 meV lower. The closest fit to one threefold level has a split-off energy of 216 meV, with the reverse of the coupling's sign in p orbitals. That doesn't count as a value, since unrelated levels can fit an energy so far under their spread by chance.", "Without the coupling, the conduction edge isn't a threefold level that lies clear of the other bands, so it gets no split-off energy."]}, "run_times": {"this_property": ["r²SCAN+SOC single point with band energies (10 atoms, 80 k-points, with a search for the band edges over many further k-points): 7 s on 16 vCPUs (AMD EPYC)."]}}